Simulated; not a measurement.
{"formula": "Tb2Pd2Pb", "space_group": "P4/mbm", "property": "vacancy", "of": {"defect": "Tb vacancy", "charge": 0}, "method": {"name": "r²SCAN supercell, relaxed in a fixed cell", "program": "our DFT code", "known_error": "In 25 pure metals the vacancy's energy was 0.3 eV from the measured one on average and up to 1.1 eV off; no alloy or metallic compound was checked, and of magnetic compounds only two oxides, whose O vacancies were 0.3 and 0.9 eV too high."}, "notes": ["It is in a supercell of 60 atoms that repeats every 11.1 Å.", "The 4f electrons of Tb are held in the core, so their moments are left out, and their number can't change beside a vacancy.", "In the compound the chemical potential of Tb is at most its element's, and wherever it is lower, the vacancy costs less by as much.", "The values leave out spin–orbit coupling.", "The remaining notes are on the crystal's structure and ground state.", "Tb is calculated as trivalent, with its 4f electrons held in the core, so their moment and levels are left out. Its PAW file is pslibrary's, regenerated with an added f projector that was set by agreement with VASP.", "The ground state's values with spin–orbit coupling are our DFT code's without it, plus the changes that VASP finds in r²SCAN, since our DFT code can't add it with our PAW files that hold 4f electrons in the core."], "caution": "Some of these results are doubtful; see the notes after them.", "structure": {"cell": {"a": 7.827, "c": 3.659}, "sites": [["Tb", "4g", 0.1731, 0.6731, 0], ["Pd", "4h", 0.3751, 0.8751, 0.5], ["Pb", "2b", 0, 0, 0.5]], "relaxed_in": "r²SCAN", "starting_structure": "a measured one from the Crystallography Open Database"}, "values": {"formation_energy_with_its_atom_put_in_its_element_eV": 3.25, "the_same_with_no_atom_moved_eV": 3.39, "element_as": "hcp Tb (space group P6_3/mmc; taken without spin, though weak 5d moments would lower that metal by about 20 meV per atom in r²SCAN with 4f frozen)", "change_of_net_moment_without_4f_moments_muB": 0.0}, "ground_state": {"method": "r²SCAN", "program": "our DFT code", "energy_above_hull_meV_per_atom": 0, "magnetic_order_without_4f_moments": "none"}, "notes_on_the_results": {"notes": ["The energy with no atom moved is rough, since it adds the gain by relaxing as found on the relaxation's coarser k-points.", "Relaxing moves the nearest atoms: 6 Pd by 0.06 Å inwards on average; 4 Pb by 0.10 Å inwards.", "The final run's finer k-points raised the vacancy's energy by 0.20 eV, which is included. A learned potential (PET-OMat) gave DFT its first guess, and found no other low minimum by pushing the atoms around this vacancy."]}, "run_times": {"this_property": ["The learned potential PET-OMat, relaxations of a supercell with a vacancy (59 atoms, 1 defect position): 25 s on 16 vCPUs (AMD EPYC).", "Our DFT code, r²SCAN relaxation in a fixed cell, 2 runs (16 k-points): 44 s (60 atoms, 4 steps) and 54 s (59 atoms, 5 steps) on 16 vCPUs (AMD EPYC).", "Our DFT code, r²SCAN single point, 5 runs: from 13 s (10 atoms, 882 k-points) to 3.0 min (59 atoms, 147 k-points) on 16 vCPUs (AMD EPYC), summing to 6.3 min.", "Our DFT code, r²SCAN single point (10 atoms, 96 k-points): 10 s on 4 vCPUs (AMD EPYC).", "Together these used 2.2 vCPU-hours.", "Its runs, timed or not, include those on the perfect crystal, but not any shared ones behind its element's energy."]}}